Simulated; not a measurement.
{"series": "Crystals of Ti with 1 ligand bound by 4 C and 1 N, 1 ligand bound by 7 C", "what_changes": "the ligands, or the crystal's form", "about": "These values are gathered from the members' own records, and the series may have further members that aren't given here. A pair of members is compared in the methods that have both. The methods disagree on it if two put it in opposite orders, each by more than any stated margin, and it's otherwise too close to tell if one is within that margin. Signs are counted likewise. A percentage is null where the mean size is within the margin. Agreement between methods doesn't show that they're right.", "quantities": [{"quantity": "the static energy of sublimation, in kJ/mol", "methods_and_checks": ["Plane-wave PAW DFT in VASP 6.6.1, at 520 eV, without spin–orbit coupling. rev-vdW-DF2 relaxed the crystal, with its cell and in its starting symmetry unless a mode at Γ proved clearly unstable, and the free molecule. r²SCAN-D4, r²SCAN+rVV10 and, in all but the dearest crystals, PBE0-D4 are single points on those structures. The compound is taken to stay this crystal and to evaporate whole: melting, other crystal forms, the loss of a ligand and decomposition weren't calculated, so a value doesn't show that it can be sublimed. In a check against measurements, rev-vdW-DF2 met our marks for enthalpies and temperatures, but missed our mark for changes between like compounds. They're mostly halides, carbonyls, cyclopentadienyls and β-diketonates, with no amide or alkoxide. Some vibrations, single points and gases' shapes were redone after its first scores. On 69 measured crystals the enthalpy's mean error was 13% in rev-vdW-DF2, 13% in r²SCAN-D4, 19% in r²SCAN+rVV10 and 11% in PBE0-D4, with biases of +8%, +3%, +17% and +3%. Part of that is the measurements', as two of one compound differ by 13% on average, in the 39 that have several. In rev-vdW-DF2 the change between 92 like pairs was off by 14 kJ/mol (81% of its mean size), with the right sign in 40 of the 53 changes of 10 kJ/mol or more. On 29, the kelvins at which a measured pressure is reached were off by 8%, 12%, 8% and 12%, in that order of methods, and the pressures by a mean 1.0, 1.6, 1.0 and 1.7 powers of ten. For the 16 metal-organics, hypothetical packings included, log10 of the calculated pressure over the measured one averaged +1.2, +1.9, +0.1 and +2.4, and 9 M(acac)3's entropies of sublimation were 12 to 20% too high, which r²SCAN+rVV10's high enthalpies offset. Hypothetical packings were off by 24% in 25 enthalpies and 15% in 6 temperatures, in rev-vdW-DF2. The worst temperature, ZrBr4's, was off by -44%."], "members": [{"member": "Ti(C12H20N)(C7H7) (C12H20N is CC(C)(C)c1ccc(C(C)(C)C)[n-]1; C7H7 is C1=CC=C[CH-]C=C1) in P2_1/c, hypothetical, packed as its analogue in COD 7022359", "rev-vdW-DF2": 119.9, "r²SCAN-D4": 104.2, "r²SCAN+rVV10": 123.9, "PBE0-D4": 99.0}, {"member": "Ti(C14H24N)(C7H7) (C14H24N is Cc1c(C(C)(C)C)[n-]c(C(C)(C)C)c1C; C7H7 is C1=CC=C[CH-]C=C1) in P2_12_12_1, hypothetical, packed as its analogue in COD 7022360", "rev-vdW-DF2": 125.2, "r²SCAN-D4": 107.7, "r²SCAN+rVV10": 129.4, "PBE0-D4": 99.9}], "agreement": {"margin": 2.0, "all methods": {"on_each_member's_sign": {"agree": 2, "disagree": 0}, "on_each_pair's_order": {"agree": 0, "disagree": 0, "too_close_to_tell": 1}}, "r²SCAN-D4 against rev-vdW-DF2": {"on_each_member's_sign": {"agree": 2, "disagree": 0}, "on_each_pair's_order": {"agree": 1, "disagree": 0}, "mean_difference": -16.6, "mean_absolute_difference_as_percent_of_the_mean_size": 13.5, "mean_absolute_difference_in_changes_between_members_as_percent_of_their_mean_size": 34.0}, "r²SCAN+rVV10 against rev-vdW-DF2": {"on_each_member's_sign": {"agree": 2, "disagree": 0}, "on_each_pair's_order": {"agree": 1, "disagree": 0}, "mean_difference": 4.1, "mean_absolute_difference_as_percent_of_the_mean_size": 3.3, "mean_absolute_difference_in_changes_between_members_as_percent_of_their_mean_size": 3.8}, "PBE0-D4 against rev-vdW-DF2": {"on_each_member's_sign": {"agree": 2, "disagree": 0}, "on_each_pair's_order": {"agree": 0, "disagree": 0, "too_close_to_tell": 1}, "mean_difference": -23.1, "mean_absolute_difference_as_percent_of_the_mean_size": 18.8, "mean_absolute_difference_in_changes_between_members_as_percent_of_their_mean_size": 83.0}}}]}